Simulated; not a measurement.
{"formula": "MnFeNb4O12", "space_group": "P2_1", "property": "effective masses", "method": {"name": "r²SCAN+U without spin–orbit coupling or phonons, as the bare bands' conductivity masses, averaged over each edge's carriers at 300 K", "program": "The DFT code and BoltzTraP2 26.3.1"}, "notes": ["A carrier's mass is the harmonic mean over directions.", "The distance to the next band is the least at one k-point, among the states within 0.1 eV of the edge.", "The moments are held in their order, which a real crystal may have lost at 300 K. Another order, even of nearly the same energy, can halve or double a heavy mass.", "Values are capped at 50 mₑ. A heavier mass is only rough, and the interpolation's noise can make it far too light.", "The calculated cell is nearly 6 copies of a smaller one. That folds the bands, so the next band can be the same one, brought from another wavevector.", "These masses can depend strongly on the U, and with the same U two codes differed by a quarter in one of our tests. Real carriers in such a crystal may hop as small polarons, which are left out.", "The remaining notes are on the crystal's structure and ground state.", "In our tests on oxides, the gap in r²SCAN with a U missed measured ones by 0.5 eV on average, and was about as often too wide as too narrow.", "r²SCAN+U can choose the wrong magnetic order, or give one to a crystal that really has none.", "With a U, an order of the d orbitals can distort a crystal far more than it really does."], "caution": "Some of these results are doubtful; see the notes after them.", "values": {"electron_mass_mₑ": 14, "electron_masses_by_direction_mₑ": {"along c": 6.3, "normal to the bc plane": 30, "along b": 41}, "electron_density_of_states_mass_mₑ": 12, "effective_density_of_conduction_states_at_300_K_per_cm3": 1e+21, "distance_to_the_next_conduction_band_of_its_spin_eV": 0.0, "hole_mass_mₑ": "over 50", "hole_masses_by_direction_mₑ": {"at 2° from c": "over 50", "along b": "over 50", "at 2° from the normal to the bc plane": "over 50"}, "hole_density_of_states_mass_mₑ": 19, "effective_density_of_valence_states_at_300_K_per_cm3": 2.1e+21, "distance_to_the_next_valence_band_of_its_spin_eV": 0.0}, "structure": {"cell": {"a": 5.064, "b": 14.393, "c": 5.772, "beta": 90.2}, "sites": [["Mn", "2a", 0.2483, 0, 0.4212], ["Fe", "2a", 0.2525, 0.5008, 0.921], ["Nb", "2a", 0.2476, 0.3386, 0.4357], ["Nb", "2a", 0.249, 0.1616, 0.9341], ["Nb", "2a", 0.2514, 0.8384, 0.9289], ["Nb", "2a", 0.2526, 0.6614, 0.4294], ["O", "2a", 0.0684, 0.0983, 0.6502], ["O", "2a", 0.0689, 0.402, 0.1545], ["O", "2a", 0.079, 0.7447, 0.12], ["O", "2a", 0.0797, 0.7556, 0.6191], ["O", "2a", 0.095, 0.081, 0.1303], ["O", "2a", 0.1035, 0.419, 0.6416], ["O", "2a", 0.4021, 0.5815, 0.6315], ["O", "2a", 0.4048, 0.918, 0.1291], ["O", "2a", 0.4198, 0.2437, 0.6271], ["O", "2a", 0.4205, 0.2548, 0.1272], ["O", "2a", 0.4284, 0.5968, 0.1446], ["O", "2a", 0.4317, 0.9009, 0.6448]], "relaxed_in": "r²SCAN+U (U = 1.7 eV on Mn and 2.5 eV on Fe)", "starting_structure": "a calculated one from the Materials Project"}, "ground_state": {"method": "r²SCAN+U", "program": "dft", "energy_above_hull_meV_per_atom": 1, "magnetic_order": "antiferromagnetic"}, "notes_on_the_results": {"notes": ["Holes: 100 mₑ at 2° from c, 140 along b and 330 at 2° from the normal to the bc plane, with a harmonic mean of 150. Their density-of-states mass, with all bands and valleys, is 19.4 mₑ. At the edge's own wavevector, the next band of its spin lies 0.02 eV lower. Among the states within 0.1 eV of the edge, that vertical distance falls to zero.", "The remaining notes are on the crystal's structure and ground state.", "The crystal's structure is within 0.1 Å of space group P2_12_12.", "The crystal's relaxation began in space group P2_12_12 with 36 atoms in the primitive cell, and didn't keep that symmetry."], "on_the_method": {"known_error": "We have no test on magnets or on bands as narrow as its electrons' and holes', whose masses depend strongly on the functional and the U, and whose real carriers often hop as small polarons."}}, "run_times": {"this_property": ["r²SCAN+U single point with band energies, 8 runs (72 atoms, 48 k-points, spin-polarised): from 82 s (bands at 1 k-point) to 12 min (bands at 160 k-points) on 16 vCPUs (AMD EPYC), summing to 53 min.", "BoltzTraP2, band interpolation and Boltzmann transport (72 atoms, 40 bands, 136 irreducible k-points): 7 s on 4 vCPUs (AMD EPYC).", "Together these used 14 vCPU-hours."]}}